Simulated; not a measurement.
{"formula": "CaMn(HAsO4)2·2H2O", "space_group": "P-1", "property": "relaxed structure and formation energy", "method": {"name": "r²SCAN+U+rVV10 (U = 1.7 eV on Mn)", "program": "dft", "known_error": "On oxides and halides with a U in our tests, it missed measured formation enthalpies by 0.03 eV per atom and volumes by 2% on average. Its competing phases and elements may have used one too. Put on one zero, their energies agreed within 0.13 meV per atom in nine of ten, but about one magnetic run in fifty ended in another state."}, "notes": ["The hull is built from a list of measured and predicted phases of these elements, in the same method. Most of those were relaxed by a learned potential and then loosely by DFT, which in a few left the potential's cell as it was.", "The energies of the metals with a U, and of O₂, F₂ and Cl₂, each have a shift that is fitted to measured formation enthalpies.", "The formation energy leaves out zero-point energy, which matters with so much hydrogen.", "A label such as H1 counts that element's sites, in the structure's order.", "Our list of phases has no other structure of this formula, so none was compared.", "Its gap is called direct or indirect in the zone of the magnetic cell, which is twice as large as the crystal's primitive cell and folds its bands.", "In our tests on oxides of divalent Mn or Ni, the gap in r²SCAN with a U was mostly too narrow, by up to 1.8 eV.", "r²SCAN+U+rVV10 can choose the wrong magnetic order, or give one to a crystal that really has none."], "values": {"formation_energy_eV_per_atom": -1.619, "energy_above_hull_meV_per_atom": 10, "band_gap_eV": 2.98, "gap_is_direct": true, "least_direct_gap_eV": 2.98, "density_g_per_cm3": 3.18, "volume_Å3_per_atom": 10.74, "magnetic_order": "antiferromagnetic", "kind_of_order_is_decided_in_this_method": true, "net_moment_μB_per_formula_unit": 0.0, "dimensions_of_bonding": 2, "is_polar": false, "nearest_neighbours_Å": {"H–O": 0.97, "As–O": 1.67, "Mn–O": 2.16, "Ca–O": 2.32}, "neighbours": {"Ca": "6 O at 2.32 to 2.39 Å", "Mn": "6 O at 2.16 to 2.23 Å [MnO₆ octahedron, angles 77 to 114°]", "H1, H3, H5 and H6": "1 O at 0.97 to 0.98 Å, facing 1 O at 1.84 to 1.97 Å (O–H···O 147 to 166°)", "H2 and H4": "1 O at 1.00 to 1.02 Å, facing 1 O at 1.56 to 1.58 Å (O–H···O 165 to 170°)", "As1 and As2": "4 O at 1.67 to 1.75 Å [AsO₄ tetrahedron, angles 103 to 116°]", "O1 and O10": "1 As at 1.68 to 1.69 Å, 1 Mn at 2.17 to 2.20 Å and 1 Ca at 2.39 Å", "O2": "2 H at 0.97 Å (105° apart) and 1 Ca at 2.35 Å", "O3": "1 H at 1.58 Å (bonded to another atom), 1 As at 1.67 Å and 1 Ca at 2.34 Å", "O4": "1 As at 1.67 Å and 2 Ca at 2.32 Å", "O5 and O9": "1 H at 0.98 to 1.02 Å and 1 As at 1.75 Å", "O6": "1 H at 1.56 Å (bonded to another atom), 1 As at 1.68 Å and 1 Mn at 2.16 Å (As–O–Mn 120°)", "O7": "1 As at 1.68 Å and 2 Mn at 2.16 and 2.23 Å", "O8": "2 H at 0.98 and 1.00 Å (107° apart) and 1 Mn at 2.16 Å"}, "shortest_distances_of_other_pairs_Å": {"Mn–Mn": 3.31, "Ca–Mn": 3.6, "Ca–Ca": 3.69}, "lowest_mixture_of_other_formulas": [{"formula": "Mn5(HAsO4)2(AsO4)2·4H2O", "space_group": "C2/c", "share_of_atoms": 0.279, "formation_energy_eV_per_atom": -1.525, "structure_is_from": "the Materials Project"}, {"formula": "Ca2Mn(AsO4)2·2H2O", "space_group": "P2_1/c", "share_of_atoms": 0.271, "formation_energy_eV_per_atom": -1.965, "structure_is_from": "the Materials Project"}, {"formula": "H2O", "space_group": "R-3", "share_of_atoms": 0.257, "formation_energy_eV_per_atom": -1.085, "structure_is_from": "the Materials Project"}, {"formula": "CaAs2O6", "space_group": "P-31m", "share_of_atoms": 0.193, "formation_energy_eV_per_atom": -2.035, "structure_is_from": "the Materials Project"}], "energy_above_that_mixture_meV_per_atom": 10}, "measured": ["The calculation began from the structure of COD 9009707 (Catti et al., Bulletin de Mineralogie 103, 129, 1980).", "Measured: density 3.11 g/cm³ (fluckite, calculated from X-ray cell).", "Measured: density 3.05 g/cm³ (fluckite, measured specific gravity)."], "structure": {"cell": {"a": 6.938, "b": 7.566, "c": 8.389, "alpha": 83.77, "beta": 82.16, "gamma": 81.4}, "sites": [["Ca", "2i", 0.1297, 0.393, 0.1711], ["Mn", "2i", 0.3348, 0.6545, 0.4228], ["H", "2i", 0.1483, 0.1048, 0.9444], ["H", "2i", 0.2432, -0.0336, 0.6857], ["H", "2i", 0.2213, 0.0175, 0.104], ["H", "2i", 0.2924, 1.0176, 0.341], ["H", "2i", 0.4245, 0.716, 0.0524], ["H", "2i", 0.5013, 0.9267, 0.2643], ["As", "2i", 0.1662, 0.2696, 0.5799], ["As", "2i", 0.3654, 0.6324, 0.8185], ["O", "2i", 0.0546, 0.6291, 0.3456], ["O", "2i", 0.1365, 0.1196, 0.0593], ["O", "2i", 0.1602, 0.1925, 0.402], ["O", "2i", 0.1799, 0.5276, 0.9102], ["O", "2i", 0.2333, 0.092, 0.7214], ["O", "2i", 0.3072, 0.765, 0.6534], ["O", "2i", 0.341, 0.403, 0.5729], ["O", "2i", 0.3627, 0.9101, 0.2867], ["O", "2i", 0.4166, 0.7836, 0.9462], ["O", "2i", 0.4222, 0.5092, 0.205]], "relaxed_in": "r²SCAN+U+rVV10 (U = 1.7 eV on Mn)", "before_relaxation": {"source": "a measured one from the Crystallography Open Database", "space_group": "P-1", "cell": {"a": 6.968, "b": 7.613, "c": 8.459, "alpha": 84.14, "beta": 81.75, "gamma": 82.21}, "sites": [["Ca", "2i", 0.1267, 0.3975, 0.1711], ["Mn", "2i", 0.3386, 0.6525, 0.4236], ["H", "2i", 0.121, 0.091, 0.979], ["H", "2i", 0.22, 0.019, 0.67], ["H", "2i", 0.24, 0.067, 0.066], ["H", "2i", 0.299, 0.989, 0.333], ["H", "2i", 0.424, 0.747, 0.023], ["H", "2i", 0.461, 0.918, 0.272], ["As", "2i", 0.1616, 0.2701, 0.5754], ["As", "2i", 0.3646, 0.6354, 0.8199], ["O", "2i", 0.0558, 0.6284, 0.3484], ["O", "2i", 0.1421, 0.128, 0.0502], ["O", "2i", 0.1538, 0.197, 0.3977], ["O", "2i", 0.1801, 0.5334, 0.9133], ["O", "2i", 0.225, 0.0937, 0.7122], ["O", "2i", 0.3049, 0.7623, 0.6564], ["O", "2i", 0.3377, 0.4002, 0.571], ["O", "2i", 0.3621, 0.9091, 0.2916], ["O", "2i", 0.4134, 0.7882, 0.9437], ["O", "2i", 0.4258, 0.5012, 0.2048]]}}, "notes_on_the_results": {"notes": ["DFT reaches this structure both by itself and after a learned potential has taken the relaxation's first steps. No distortion of lower symmetry was looked for, except any that an order of spins or orbitals brings, so the crystal may be unstable against one.", "Through its 6 O, Ca shares edges with 1 Ca and 1 Mn, and corners with 5 As. Through its 6 O, Mn shares edges with 1 Ca and 1 Mn, and corners with 5 As. Through its 4 O, As1 shares corners with 2 Ca and 3 Mn. Through its 4 O, As2 shares corners with 3 Ca and 2 Mn.", "The strongest bonds, judged by their lengths, form layers, and the shortest contact between those is H–O at 1.56 Å. Between atoms other than H it is O–O at 2.56 Å.", "The formation energy is relative to fcc Ca, Mn's fitted energy, H₂ molecules, grey As and O₂'s fitted energy.", "The relaxed crystal is itself among the listed phases, one from the Materials Project, and the Materials Project or the COD lists a sample in its space group.", "Occupations of the d shells' natural orbitals, out of 1 for each spin, with U = 1.7 eV on Mn: Mn, majority 1.00 × 3, 0.99 × 2 and minority 0.09, 0.08, 0.03, 0.02 × 2."]}, "run_times": {"relaxation_and_ground_state": ["The learned potential PET-OMat, first guess at the structure, which DFT may not use (40 atoms): 17 s on 4 vCPUs (AMD EPYC).", "r²SCAN+U+rVV10 single point, 22 runs (spin-polarised): from 13 s (40 atoms, 24 k-points, light settings) to 36 s (80 atoms, 15 k-points, light settings) on 16 vCPUs (AMD EPYC), summing to 8.2 min.", "r²SCAN+U+rVV10 relaxation, 4 runs (spin-polarised): from 44 s (40 atoms, 18 k-points, 9 steps) to 2.8 min (80 atoms, 48 k-points, 3 steps) on 16 vCPUs (AMD EPYC), summing to 6.8 min.", "r²SCAN+U+rVV10 single point with band energies, 2 runs (80 atoms, 48 k-points, spin-polarised): 1.8 min (bands at 7 k-points) and 4.7 min (bands at 82 k-points) on 16 vCPUs (AMD EPYC).", "Together these used 5.7 vCPU-hours."]}}